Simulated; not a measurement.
{"material": "P6₃/mmc La(0001) on P-62m Pt₂Ge(10-11)", "family": "joints between two conductors", "design": {"substrate": "Pt2Ge", "film": "La", "fit": 1}, "method": "One abrupt interface between two stoichiometric slabs in vacuum, at 0 K, with the film strained to the substrate. Indices are on the axes of each space group's standard setting. Each crystal was relaxed beforehand in r²SCAN+rVV10 in VASP. The learned potential PET-MAD ranked its faces and endings, and with D3 chose the arrangement, and but for magnetic metals and some other magnets set the film's thinning and inner displacements and each slab's far face, which DFT holds as they are. r²SCAN+rVV10 in our DFT code (PAW, 480 eV, dipole correction) relaxed up to 6 Å on each side of the interface, and the same atoms of each slab alone, for up to three pairs of endings. The values are those of the pair with the highest work of separation less the cost of its two cuts, which is the potential's less what the bare slabs gain in DFT.", "check_against_measurements": {"summary": "The works were compared with published values for 30 pairs. The 6 pairs of solid elements, whose values rest on estimated surface energies, were 0.27 J/m² off (root mean square), but the 24 of a metal on a carbide, nitride or boride, mostly measured as liquid drops and then raised by 28% (the median by which the solid metals' calculated surface energies exceed their liquids' measured surface tensions), were 1.3 J/m² too high on average, and their differences hardly beat predicting none (1.15 against 1.26 J/m²). The work functions of 41 faces, nearly all of elements, were 0.31 eV off, and 0.11 eV too low on average. Works between other compounds, and the distance, are unchecked. About a fifth of the library was added after this comparison: most of its magnets, ordered alloys and semimetals, every crystal of over 24 atoms, and those with Pr, Nd or a noble gas.", "properties": {"work of separation": {"bar": "missed, with an error in a change of 1.18 J/m², against a bar of 0.45 and 1.44 for predicting no change", "least_change_taken_as_resolved": "1.45 J/m²"}, "contact potential": {"bar": "missed, with an error in a change of 0.41 eV, against a bar of 0.30 and 0.82 for predicting no change", "least_change_taken_as_resolved": "0.45 eV"}}}, "warnings": ["Nothing tests how far the two crystals would react in time, or whether this interface could be grown. Other faces, endings or oxygen contents can give very different values."], "caution": "Some of these results are doubtful; see the notes after them.", "substrate": {"formula": "Pt2Ge", "space_group": "P-62m", "lattice_lengths_A": [6.712, 6.712, 3.548], "face": "(10-11)", "cells_in_the_ending": 1, "outer_planes_before_relaxing": "Pt, Pt at 0.4 Å, PtGe at 0.9 Å, PtGe at 1.5 Å", "on_the_relaxed_bare_face": "each element's outermost atom lies at a depth of 0.0 Å for Pt and 0.0 Å for Ge", "bare_work_function_eV": 5.13}, "film": {"formula": "La", "space_group": "P6_3/mmc", "lattice_lengths_A": [3.75, 3.75, 11.956], "face": "(0001)", "cells_in_the_ending": 1, "outer_planes_before_relaxing": "La, La at 3.0 Å", "note": "The lattice lengths are the unstrained crystal's, and the bare levels the strained film's.", "bare_work_function_eV": 3.34}, "fit": "11 cells of La(0001) on 3 of Pt₂Ge(10-11), with [1-100] along [1-210], in 137.1 Å² and 152 atoms; the film is strained by +3.3% and −1.0% in the plane and −1.3% along its normal", "values": {"work_of_separation_J_per_m2": 3.8, "shortest_distance_across_A": 2.77, "contact_potential_eV": -1.79}, "standard_errors": {}, "definitions": {"work_of_separation_J_per_m2": "The energy to part the interface into two relaxed slabs, with the film still strained.", "shortest_distance_across_A": "The shortest distance between an atom of the substrate and one of the film.", "contact_potential_eV": "The film's work function less the substrate's, on the bare faces that join."}, "search": ["the learned potential PET-MAD, with D3's dispersion, relaxed 32 placings of 2 pairs of endings, and has a work of separation of 3.82 J/m² for this one", "Pt₂Ge ends, before relaxing and in one cell of its face, in Pt, Pt at 0.4 Å, PtGe at 0.9 Å, PtGe at 1.5 Å", "La ends, before relaxing and in one cell of its face, in La, La at 3.0 Å"], "other_endings": ["in the same DFT with Pt₂Ge ending in Pt, PtGe at 0.6 Å, PtGe at 1.1 Å, PtGe at 1.7 Å, which ranks 0.23 J/m² behind: contact potential −1.68 eV and work of separation 3.59 J/m², with a bare work function of 5.01 eV for Pt₂Ge and La–Pt nearest across (its joined cell's furthest atom, of Pt, moved 2.31 Å; less sure, for a rearranged joined cell and a slab that may have changed form)"], "bonding": "shortest distance across 2.77 Å (La–Pt, the film's atom first); contacts within 1.17 times their covalent radii and 0.7 Å of both atoms' shortest: La–Pt 27.7 per nm² at 2.77–3.59 Å, La–Ge 8.8 per nm² at 3.06–3.52 Å", "structure": {"cell_A": [[6.712, 0.0, 0.0], [-3.356, 20.429, 0.0], [0.0, 0.0, 35.84]], "symbols": "Pt Pt Ge Pt Ge Ge Pt Pt Pt Pt Pt Ge Pt Ge Ge Pt Pt Pt Pt Pt Ge Pt Ge Ge Pt Pt Pt Pt Pt Ge Pt Ge Ge Pt Pt Pt Pt Pt Ge Pt Ge Ge Pt Pt Pt Pt Pt Ge Pt Ge Ge Pt Pt Pt Pt Pt Ge Pt Ge Ge Pt Pt Pt Pt Pt Ge Pt Ge Ge Pt Pt Pt Pt Pt Ge Pt Ge Ge Pt Pt Pt Pt Pt Ge Pt Ge Ge Pt Pt Pt Pt Pt Ge Pt Ge Ge Pt Pt Pt Pt Pt Ge Pt Ge Ge Pt Pt Pt La La La La La La La La La La La La La La La La La La La La La La La La La La La La La La La La La La La La La La La La La La La La", "substrate_atoms": 108, "positions_from_the_learned_potential_A": [[0.89, 19.18, 7.01], [2.43, 16.86, 7.46], [-0.08, 16.91, 7.36], [0.75, 14.63, 8.04], [3.22, 14.48, 7.67], [3.25, 19.17, 7.48], [-1.32, 18.82, 8.52], [-1.95, 16.09, 8.84], [1.9, 20.16, 9.38], [0.98, 17.35, 9.76], [2.51, 14.79, 10.26], [0.0, 14.96, 10.56], [-2.56, 19.34, 10.95], [-0.03, 19.27, 10.88], [3.3, 17.02, 10.77], [-1.1, 16.88, 11.62], [-2.08, 14.24, 12.06], [1.89, 18.24, 12.42], [1.27, 15.44, 12.79], [-0.91, 19.69, 13.37], [3.39, 19.88, 13.38], [-2.58, 17.42, 13.96], [0.06, 17.39, 13.92], [3.39, 14.9, 14.11], [-0.92, 15.2, 14.61], [1.08, 19.24, 15.33], [1.95, 16.3, 15.49], [-1.95, 20.37, 16.08], [-1.1, 17.73, 16.38], [3.21, 18.33, 16.22], [-2.44, 15.37, 16.93], [0.08, 15.56, 17.08], [0.03, 19.47, 17.72], [2.6, 19.93, 18.15], [1.39, 17.33, 18.23], [2.16, 14.5, 18.33], [0.89, 5.56, 7.01], [2.43, 3.25, 7.46], [-0.08, 3.29, 7.36], [0.75, 1.01, 8.04], [3.22, 0.86, 7.67], [3.25, 5.56, 7.48], [5.39, 5.2, 8.52], [4.76, 2.47, 8.84], [1.9, 6.55, 9.38], [0.98, 3.73, 9.76], [2.51, 1.17, 10.26], [0.0, 1.34, 10.56], [4.15, 5.72, 10.95], [-0.03, 5.65, 10.88], [3.3, 3.4, 10.77], [5.61, 3.26, 11.62], [4.63, 0.62, 12.06], [1.89, 4.62, 12.42], [1.27, 1.82, 12.79], [5.73, 5.98, 13.23], [3.3, 6.36, 13.45], [4.15, 3.8, 14.17], [-0.05, 3.65, 13.94], [3.34, 1.44, 14.15], [5.78, 1.27, 14.59], [1.07, 5.58, 15.08], [1.68, 2.72, 15.59], [4.59, 6.57, 15.81], [5.41, 3.92, 16.81], [3.05, 4.63, 16.38], [3.88, 1.31, 16.79], [-0.22, 1.68, 16.94], [-0.13, 6.09, 17.26], [2.21, 6.88, 17.33], [0.08, 4.49, 19.31], [2.42, 3.2, 18.43], [4.24, 12.37, 7.01], [-0.93, 10.05, 7.46], [3.27, 10.1, 7.36], [4.1, 7.82, 8.04], [-0.13, 7.67, 7.67], [-0.11, 12.36, 7.48], [2.03, 12.01, 8.52], [1.41, 9.28, 8.84], [-1.46, 13.36, 9.38], [4.34, 10.54, 9.76], [-0.84, 7.98, 10.26], [3.36, 8.15, 10.56], [0.79, 12.53, 10.95], [3.33, 12.46, 10.88], [-0.05, 10.21, 10.77], [2.26, 10.07, 11.62], [1.27, 7.43, 12.06], [-1.46, 11.43, 12.42], [4.63, 8.63, 12.79], [2.36, 12.77, 13.35], [-0.05, 13.2, 13.41], [0.7, 10.35, 13.92], [3.37, 10.48, 13.87], [0.03, 7.96, 14.26], [2.45, 8.23, 14.79], [4.65, 12.51, 15.0], [5.09, 9.37, 15.52], [0.97, 13.52, 15.82], [2.45, 11.18, 16.13], [-0.11, 11.33, 16.12], [0.77, 9.35, 17.44], [3.22, 9.17, 17.35], [3.77, 12.96, 17.27], [-0.56, 13.55, 18.35], [-1.79, 10.98, 18.26], [5.26, 8.11, 18.2], [3.33, 15.16, 28.83], [1.12, 15.17, 26.08], [2.55, 16.95, 23.13], [0.79, 15.31, 20.6], [3.33, 18.87, 28.83], [1.12, 18.88, 26.08], [6.27, 0.63, 23.14], [1.3, 19.08, 20.67], [-0.02, 17.01, 28.83], [-2.24, 17.02, 26.08], [-1.17, 18.75, 22.85], [-2.43, 17.19, 19.15], [-0.02, 2.16, 28.83], [4.48, 2.17, 26.08], [5.71, 4.16, 22.7], [4.93, 2.27, 19.56], [3.33, 0.3, 28.83], [1.12, 0.31, 26.08], [3.0, 1.7, 23.24], [1.56, 0.68, 19.43], [-0.02, 5.87, 28.83], [4.48, 5.88, 26.08], [-0.69, 7.52, 23.23], [4.1, 5.68, 19.32], [3.33, 4.01, 28.83], [1.12, 4.02, 26.08], [2.82, 6.25, 23.21], [1.77, 3.87, 21.49], [-0.02, 9.59, 28.83], [4.48, 9.6, 26.08], [-0.67, 11.71, 23.16], [4.59, 9.53, 20.7], [3.33, 7.73, 28.83], [1.12, 7.74, 26.08], [2.15, 9.74, 22.93], [0.88, 7.36, 19.97], [-0.02, 13.3, 28.83], [4.48, 13.31, 26.08], [-1.15, 15.42, 23.1], [4.22, 13.39, 20.41], [3.33, 11.44, 28.83], [1.12, 11.45, 26.08], [2.52, 13.04, 23.14], [1.28, 11.52, 19.24]], "relaxed_positions_A": [[0.89, 19.18, 7.01], [2.43, 16.86, 7.46], [-0.08, 16.91, 7.36], [0.75, 14.63, 8.04], [3.22, 14.48, 7.67], [3.25, 19.17, 7.48], [-1.32, 18.82, 8.52], [-1.95, 16.09, 8.84], [1.9, 20.16, 9.38], [0.98, 17.35, 9.76], [2.51, 14.79, 10.26], [0.0, 14.96, 10.56], [-2.56, 19.34, 10.95], [-0.03, 19.27, 10.88], [3.3, 17.02, 10.77], [-1.1, 16.88, 11.62], [-2.08, 14.24, 12.06], [1.89, 18.24, 12.42], [1.27, 15.44, 12.79], [-0.9, 19.66, 13.36], [3.39, 19.9, 13.38], [-2.55, 17.4, 13.96], [0.07, 17.36, 13.96], [3.37, 14.95, 14.08], [-0.97, 15.12, 14.61], [1.1, 19.26, 15.31], [1.99, 16.31, 15.53], [-1.95, 20.39, 16.04], [-1.06, 17.76, 16.41], [3.25, 18.35, 16.14], [-2.4, 15.37, 16.98], [0.08, 15.55, 17.07], [-0.01, 19.57, 17.75], [2.55, 19.95, 17.99], [1.34, 17.35, 18.25], [2.17, 14.5, 18.28], [0.89, 5.56, 7.01], [2.43, 3.25, 7.46], [-0.08, 3.29, 7.36], [0.75, 1.01, 8.04], [3.22, 0.86, 7.67], [3.25, 5.56, 7.48], [5.39, 5.2, 8.52], [4.76, 2.47, 8.84], [1.9, 6.55, 9.38], [0.98, 3.73, 9.76], [2.51, 1.17, 10.26], [0.0, 1.34, 10.56], [4.15, 5.72, 10.95], [-0.03, 5.65, 10.88], [3.3, 3.4, 10.77], [5.61, 3.26, 11.62], [4.63, 0.62, 12.06], [1.89, 4.62, 12.42], [1.27, 1.82, 12.79], [5.73, 6.01, 13.26], [3.3, 6.35, 13.43], [4.16, 3.8, 14.15], [-0.06, 3.67, 13.93], [3.37, 1.43, 14.07], [5.79, 1.29, 14.63], [1.07, 5.58, 15.08], [1.74, 2.76, 15.51], [4.59, 6.64, 15.84], [5.37, 3.91, 16.78], [3.05, 4.67, 16.35], [3.86, 1.35, 16.7], [-0.08, 1.77, 16.96], [-0.14, 6.05, 17.24], [2.2, 6.93, 17.3], [-0.03, 4.45, 19.28], [2.24, 3.12, 18.34], [4.24, 12.37, 7.01], [-0.93, 10.05, 7.46], [3.27, 10.1, 7.36], [4.1, 7.82, 8.04], [-0.13, 7.67, 7.67], [-0.11, 12.36, 7.48], [2.03, 12.01, 8.52], [1.41, 9.28, 8.84], [-1.46, 13.36, 9.38], [4.34, 10.54, 9.76], [-0.84, 7.98, 10.26], [3.36, 8.15, 10.56], [0.79, 12.53, 10.95], [3.33, 12.46, 10.88], [-0.05, 10.21, 10.77], [2.26, 10.07, 11.62], [1.27, 7.43, 12.06], [-1.46, 11.43, 12.42], [4.63, 8.63, 12.79], [2.39, 12.79, 13.35], [-0.03, 13.18, 13.4], [0.72, 10.39, 13.93], [3.36, 10.47, 13.88], [-0.0, 8.03, 14.23], [2.42, 8.2, 14.74], [4.69, 12.43, 15.02], [5.1, 9.4, 15.55], [1.01, 13.53, 15.8], [2.45, 11.16, 16.14], [-0.1, 11.36, 16.2], [0.77, 9.36, 17.49], [3.23, 9.19, 17.39], [3.78, 12.94, 17.26], [-0.51, 13.47, 18.33], [-1.81, 10.96, 18.36], [5.27, 8.11, 18.2], [3.5, 15.22, 28.95], [1.28, 15.23, 26.21], [2.68, 16.97, 23.22], [0.76, 15.37, 20.5], [3.5, 18.94, 28.95], [1.28, 18.95, 26.21], [6.25, 0.49, 23.26], [1.24, 19.09, 20.6], [0.14, 17.08, 28.95], [-2.07, 17.09, 26.21], [-0.94, 18.8, 23.1], [-2.44, 17.3, 19.09], [0.14, 2.22, 28.95], [4.64, 2.23, 26.21], [5.75, 4.13, 22.72], [4.78, 2.21, 19.43], [3.5, 0.37, 28.95], [1.28, 0.38, 26.21], [2.97, 1.85, 23.38], [1.38, 0.62, 19.56], [0.14, 5.94, 28.95], [4.64, 5.95, 26.21], [-0.72, 7.66, 23.42], [4.03, 5.66, 19.3], [3.5, 4.08, 28.95], [1.28, 4.09, 26.21], [2.74, 6.14, 23.3], [1.7, 3.77, 21.4], [0.14, 9.65, 28.95], [4.64, 9.66, 26.21], [-0.71, 11.6, 23.28], [4.54, 9.43, 20.73], [3.5, 7.8, 28.95], [1.28, 7.8, 26.21], [2.37, 9.68, 23.19], [0.78, 7.26, 19.97], [0.14, 13.37, 28.95], [4.64, 13.38, 26.21], [-0.88, 15.3, 23.34], [4.23, 13.41, 20.36], [3.5, 11.51, 28.95], [1.28, 11.52, 26.21], [2.48, 13.23, 23.31], [1.35, 11.48, 19.28]], "largest_force_eV_per_A": 0.067}, "notes_on_the_results": {"warnings": ["The joined cell has rearranged, moving an atom of Pt in Pt₂Ge by 2.2 Å and an atom of La in La by 1.3 Å, and another search could end elsewhere.", "The crystals have begun to react or mix, and the values include that. These atoms have lost at least half of their shortest bonds to their own crystal, and are bonded to the other: 1 Pt of Pt₂Ge (from Pt to La).", "In the joined cell, through much of the slab of Pt₂Ge, some distances between neighbours have changed by about 0.5 Å beyond any strain, so it may no longer have the structure that is named.", "In the joined cell, through much of the slab of La, some distances between neighbours have changed by about 0.5 Å beyond any strain, so it may no longer have the structure that is named."]}, "run_times": ["structure search with the learned potential PET-MAD and D3 (152 atoms): 356 s on 16 vCPUs (Intel Xeon).", "r²SCAN+rVV10 relaxation of a slab in our DFT code, 5 runs (108 to 152 atoms): 615 to 3,864 s each on 16 vCPUs (Intel Xeon).", "r²SCAN+rVV10 single point of a slab in our DFT code, 2 runs (152 atoms): 246 to 428 s each on 60 vCPUs (Intel Xeon).", "r²SCAN+rVV10 single point of a slab in our DFT code, 2 runs (108 atoms): 241 to 262 s each on 16 vCPUs (Intel Xeon).", "r²SCAN+rVV10 relaxation of a slab in our DFT code (44 atoms): 1,051 s on 16 vCPUs (Intel Xeon).", "r²SCAN+rVV10 single point of a slab in our DFT code (44 atoms): 262 s on 16 vCPUs (Intel Xeon)."]}